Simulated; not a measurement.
{"formula": "RbTaOBr4", "space_group": "C2", "property": "refractive index and optical absorption", "method": {"name": "r²SCAN+rVV10 by independent particles, moved to HSE06's gap, without excitons, local fields, phonons or spin–orbit coupling", "program": "dft", "known_error": "In our tests on 54 crystals with direct gaps over 1.2 eV, it missed the refractive index measured below the gap by 3% on average, while Abbe numbers were about a quarter too high, and absorption near the edge was often only half the measured."}, "notes": ["Local fields would lower the index and the absorption most for light polarised perpendicular to its layers. In our tests on four layered semiconductors, that index less the one within the layers was 0.2 to 0.6 too high, so a large birefringence may be half the real one, and a small one many times too small or of the wrong sign.", "The onsets share the error of HSE06's gap. In our tests on 25 oxides of early transition metals to which it gave 2 to 4 eV, HSE06 missed the measured gap, mostly an edge of absorption, by 0.4 eV on average, and was usually too wide.", "The remaining notes are on the crystal's structure and ground state.", "The gap of a halide in r²SCAN+rVV10 is typically 25 to 35% too narrow, by our tests.", "With spin–orbit coupling a gap in r²SCAN+rVV10 is usually too narrow, so it needn't be nearer the real one than the gap without."], "caution": "Some of these results are doubtful; see the notes after them.", "structure": {"cell": {"a": 13.217, "b": 3.92, "c": 7.886, "beta": 108.11}, "sites": [["Rb", "2a", 0, 0, 0], ["Ta", "2b", 0, 0.4602, 0.5], ["O", "2b", 0, 0.9946, 0.5], ["Br", "4c", 0.1409, 0.5031, 0.3439], ["Br", "4c", 0.147, 0.5018, 0.8002]], "relaxed_in": "r²SCAN+rVV10", "starting_structure": "a calculated one from the Alexandria database"}, "values": {"refractive_index_at_long_wavelengths": 2.05, "electronic_permittivity": 4.21, "refractive_index_at_589_nm": 2.16, "refractive_index_at_589_nm_by_polarisation": {"along b": 2.04, "nearly perpendicular to the ab plane": 2.19, "at 3° from a": 2.24}, "birefringence_at_long_wavelengths": 0.151, "birefringence_at_589_nm": 0.207, "abbe_number": 12, "onset_of_direct_absorption_at_1_per_μm_eV": 3.39, "onset_above_band_gap_eV": 0.1, "onset_of_direct_absorption_at_10_per_μm_eV": 3.55, "direct_absorption_at_589_nm_per_μm": 0, "efficiency_of_an_ideal_solar_cell_0.5_μm_thick_by_direct_absorption_percent": 1.8}, "ground_state": {"method": "r²SCAN+rVV10", "program": "dft", "energy_above_hull_meV_per_atom": 2, "magnetic_order": "none"}, "notes_on_the_results": {"notes": ["Every transition is moved up by 0.75 eV, which makes the least direct gap 3.34 eV, as in HSE06. The band gap in HSE06 is 3.28 eV, and without phonons nothing is absorbed between the two.", "The transition across r²SCAN+rVV10's least direct gap, at Γ, is weak: its Kane energy 2|p|²/m is 0.02 eV, as a mean over polarisations. The first transition at that point whose mean Kane energy is 1 eV or more lies 0.52 eV higher.", "Some polarisation reaches 1 per μm at 3.36 eV, and at 3.56 eV all of them do, a spread of 0.20 eV. The first polarisation lies along a and the last along b, 90° apart.", "Up to 10 eV, the mean ε₂, smoothed by 0.1 eV, has peaks of 4.9 at 4.1 eV, 3.4 at 6.7 eV, 3.6 at 8.1 eV and 4.7 at 9.3 eV.", "Spin–orbit coupling, which is left out, narrows the least direct gap by 0.21 eV, and may move the onsets by as much."]}, "run_times": {"this_property": ["HSE06 single point with band energies (7 atoms, 60 k-points, bands at 5 k-points): 19 s on 16 vCPUs (Intel Xeon).", "r²SCAN+rVV10 single point with independent-particle optics (7 atoms, 108 k-points, 69 bands, k·p interpolation between the k-points): 38 s on 4 vCPUs (AMD EPYC).", "r²SCAN+rVV10 single point with independent-particle optics (7 atoms, 108 k-points, 1 k-point for the optics, 21 empty bands): 31 s on 4 vCPUs (AMD EPYC).", "Together these used 9.7 vCPU-minutes."]}}